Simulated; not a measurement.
{"formula": "TbIrSi", "space_group": "Pnma", "property": "orbital make-up of the electronic states", "method": {"name": "r²SCAN, with Löwdin's projections of the states", "program": "our DFT code", "known_error": "In our tests on 61 crystals, our DFT code and VASP agreed within 0.05 eV on a centre and 1 point on a share nine times in ten, but another choice of orbitals often changes a share by 10 to 60% of itself, and typically moves a centre by 0.1 eV, or by 0.3 for an early metal's d and 0.7 for a metal's p."}, "notes": ["Our DFT code projects the states on free atoms' orbitals, made orthogonal by Löwdin's method, and our own script averages over energy, so counts and shares are approximate.", "A shell's centre is the mean energy of the middle 80% of its filled states, over all its element's atoms, and its marks are the means around their 10% and 90% points. Its count includes its share of the bonds, so a formally empty shell has one too.", "Energies are from the Fermi level, and states are counted down to −12 eV, or −17 for Tb 5d and Si 3p. A shell may have gaps between its marks, so its centre is a mean and needn't be a level. Weight in a distant band can pull a mark far out, and the centre too.", "Densities of states are of both spins, and are converged to about 5%, except beside narrow peaks and in dips. Those at the Fermi level are averaged over about 0.1 eV, so beside a steep edge they take in its tail.", "The rest of the states lies in shells that aren't named, such as most elements' outer s, or in no orbital, as between the atoms. Most metals' empty p shells aren't projected on, so their neighbours' counts and shares take in part of that weight.", "The d shell of Tb is wide enough to take in part of the neighbours' states, so its weight in the filled states and at the Fermi level can be too high.", "These states are calculated without spin–orbit coupling, which would split Ir 5d.", "The remaining notes are on the crystal's structure and ground state.", "Tb is calculated as trivalent, with its 4f electrons held in the core, so their moment and levels are left out. Its PAW file is pslibrary's, regenerated with an added f projector that was set by agreement with VASP.", "The ground state's values with spin–orbit coupling are our DFT code's without it, plus the changes that VASP finds in r²SCAN, since our DFT code can't add it with our PAW files that hold 4f electrons in the core."], "values": {"filled_shells": {"Tb 5d": {"electrons_per_atom": 2.3, "centre_eV": -2.88, "lower_mark_eV": -7.4, "upper_mark_eV": -0.5}, "Ir 5d": {"electrons_per_atom": 8.0, "centre_eV": -3.2, "lower_mark_eV": -5.2, "upper_mark_eV": -1.4}, "Si 3p": {"electrons_per_atom": 2.8, "centre_eV": -3.69, "lower_mark_eV": -5.8, "upper_mark_eV": -0.8}}, "states_at_the_fermi_level_per_eV_per_atom": 0.36, "mean_states_per_eV_per_atom_in_ranges_from_the_fermi_level": {"−1.5 to 0 eV": 0.54, "−0.3 to 0 eV": 0.42, "0 to 0.3 eV": 0.38, "0 to 1.5 eV": 0.45}, "shares_at_the_fermi_level_percent": {"Tb 5d": 38, "Ir 5d": 30, "Si 3p": 21, "the rest": 11}, "states_at_the_fermi_level_per_eV_per_atom_of_its_element": {"Tb 5d": 0.41, "Ir 5d": 0.32, "Si 3p": 0.23}}, "structure": {"cell": {"a": 6.906, "b": 4.248, "c": 7.348}, "sites": [["Tb", "4c", 0.0031, 0.25, 0.1858], ["Ir", "4c", 0.3459, 0.25, 0.9317], ["Si", "4c", 0.1988, 0.25, 0.6088]], "relaxed_in": "r²SCAN", "starting_structure": "a calculated one from the Materials Project"}, "ground_state": {"method": "r²SCAN", "program": "our DFT code", "energy_above_hull_meV_per_atom": 0, "magnetic_order_without_4f_moments": "none"}, "notes_on_the_results": {"notes": ["Within 1.5 eV of the Fermi level the density of states, per eV and atom and averaged over about 0.1 eV, is highest (0.83) at −0.95 eV. Within 1.5 eV of the Fermi level it is lowest (0.34) at +0.45 eV."]}, "run_times": {"this_property": ["Our DFT code, r²SCAN single point with density of states (12 atoms, 225 k-points, 1,440-point k-mesh for the density of states): 27 s on 16 vCPUs (AMD EPYC)."]}}